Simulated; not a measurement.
{"formula": "LiIn(IO3)4", "space_group": "P-1", "property": "Seebeck coefficient against doping and temperature", "of": {"carriers": "electrons"}, "method": {"name": "Boltzmann equation at a constant relaxation time, on r²SCAN's bands with spin–orbit coupling and without rVV10", "program": "The DFT code and BoltzTraP2 26.3.1", "known_error": "In our only tests with gaps over 1 eV in r²SCAN, on three oxides and TiCoSb, whose gaps reach 2.2 eV, it fell short of all 14 measured coefficients, typically by a third. Our checks add no k-points between the lines that a note describes, so a value can occasionally be off by several times what they show, above all where many bands cross near an edge, as in a supercell."}, "notes": ["Each mass is that of one parabolic band with as many electrons and the same conductivity or Seebeck coefficient.", "The values without an axis are for grains of all orientations side by side. In so low a symmetry the axes are the conductivity's principal ones, which are found anew at each doping and temperature.", "While one sign of carrier conducts, the coefficient depends on how the relaxation time changes with energy, and not on its length. The second set of values has scattering in proportion to the density of states, which in doped crystals missed measurements by more, nearly always falling short, and sometimes had the wrong sign.", "The highest power factor is sought among the dopings of 10¹⁷ to 10²¹ per cm³ that give the coefficient the carriers' own sign, and leave the Fermi level within 0.5 eV of the gap.", "Doping only moves the Fermi level in the static crystal's bands, which is crude at 10²¹ per cm³. Phonon drag and polarons are left out, and whether the crystal can be so doped or so heated isn't calculated.", "The remaining notes are on the crystal's structure and ground state.", "The gap in r²SCAN+rVV10 is typically 20 to 30% too narrow, by our tests."], "values": {"net_doping_per_cm3": [1e+18, 1e+19, 1e+20, 1e+21], "seebeck_coefficient_microvolt_per_K": {"300 K": [-573, -376, -188, -51], "600 K": [-660, -462, -268, -98], "900 K": [-711, -513, -316, -134]}, "seebeck_coefficient_with_scattering_by_density_of_states_microvolt_per_K": {"300 K": [-523, -327, -144, -10], "600 K": [-608, -410, -216, -41], "900 K": [-657, -459, -262, -78]}, "seebeck_coefficient_by_axis_microvolt_per_K": {"best conducting": {"300 K": [-580, -382, -193, -44], "600 K": [-658, -460, -264, -86], "900 K": [-702, -504, -307, -121]}, "second": {"300 K": [-566, -369, -183, -66], "600 K": [-671, -473, -280, -120], "900 K": [-730, -532, -336, -155]}, "third": {"300 K": [-572, -375, -185, -42], "600 K": [-652, -454, -258, -86], "900 K": [-701, -503, -306, -123]}}, "conductivity_over_relaxation_time_1e18_per_ohm_m_s": {"300 K": [0.02, 0.2, 1.9, 14], "600 K": [0.016, 0.16, 1.6, 12], "900 K": [0.013, 0.13, 1.2, 9.8]}, "conductivity_over_relaxation_time_by_axis_1e18_per_ohm_m_s": {"best conducting": {"300 K": [0.026, 0.26, 2.5, 19], "600 K": [0.021, 0.21, 2.1, 15], "900 K": [0.016, 0.16, 1.6, 12]}, "second": {"300 K": [0.018, 0.18, 1.7, 13], "600 K": [0.015, 0.15, 1.4, 12], "900 K": [0.012, 0.12, 1.2, 10]}, "third": {"300 K": [0.016, 0.16, 1.5, 9.5], "600 K": [0.012, 0.12, 1.2, 8.2], "900 K": [0.0093, 0.092, 0.89, 6.7]}}, "fermi_level_above_the_conduction_band_bottom_eV": {"300 K": [-0.11, -0.05, 0.02, 0.16], "600 K": [-0.28, -0.16, -0.03, 0.14], "900 K": [-0.48, -0.3, -0.11, 0.1]}, "conductivity_mass_in_electron_masses": {"300 K": [1.4, 1.4, 1.5, 2.0], "600 K": [1.7, 1.8, 1.8, 2.4], "900 K": [2.2, 2.2, 2.3, 2.9]}, "seebeck_mass_in_electron_masses": {"300 K": [1.9, 1.9, 1.9, 1.7], "600 K": [1.8, 1.8, 1.8, 1.7], "900 K": [1.8, 1.8, 1.8, 1.7]}, "highest_power_factor_over_relaxation_time_1e10_W_per_m_K2_s": {"300 K": 7.0, "600 K": 14, "900 K": 19}, "doping_at_that_power_factor_per_cm3": {"300 K": 2e+20, "600 K": 4e+20, "900 K": 5e+20}, "seebeck_coefficient_at_that_power_factor_microvolt_per_K": {"300 K": -156, "600 K": -167, "900 K": -179}, "gap_of_these_bands_eV": 3.71}, "structure": {"cell": {"a": 4.829, "b": 6.463, "c": 8.531, "alpha": 85.91, "beta": 89.75, "gamma": 88.94}, "sites": [["Li", "1a", 0, 0, 0], ["In", "1c", 0, 0.5, 0], ["I", "2i", 0.013, 0.7988, 0.6577], ["I", "2i", 0.4913, 0.7227, 0.2625], ["O", "2i", 0.1436, 0.7661, 0.8626], ["O", "2i", 0.2097, 0.0327, 0.6043], ["O", "2i", 0.2441, 0.6144, 0.5727], ["O", "2i", 0.2536, 0.2665, 0.8962], ["O", "2i", 0.2827, 0.5123, 0.1913], ["O", "2i", 0.2788, 0.9384, 0.1878]], "relaxed_in": "r²SCAN+rVV10", "starting_structure": "a calculated one from the Materials Project"}, "ground_state": {"method": "r²SCAN+rVV10", "program": "dft", "energy_above_hull_meV_per_atom": 0, "magnetic_order": "none"}, "notes_on_the_results": {"notes": ["The bands have a gap of 3.71 eV, against a gap of 3.78 eV without spin–orbit coupling.", "Within 0.3 eV of their bottom, the conduction bands have minima at a point near k = (0.4, 0.4, −0.1) (2 valleys) and at a point near k = (−0.12, 0.12, 0.5) (2 valleys, 0.20 eV higher). Here k is in the reciprocal axes of the conventional cell. Valleys with a barrier of under 15 meV between them count as one. Where two bands cross, the interpolation can make the crossing look like a valley.", "The sums count the calculated bands' states within 1.2 eV of the band edges, with BoltzTraP2's limit on the Fermi function's argument (fd._FD_XMAX) set to 60. For the second set, our script finds the mean squared velocity at each energy in bins of 0.005 meV, on up to eight randomly shifted k-meshes.", "BoltzTraP2 interpolated the bands from 808 k-points that symmetry leaves distinct, and misses further points near the edges by about 1 meV. The crystal's lattice planes lie up to 8.5 Å apart, so each k-point near a band edge was put on a line of 12 across the zone, at right angles to those planes. As a check, the sums were repeated with lines of half as many, and with a Fourier series that is smoother from one line to the next, each time with other random shifts. That changes the given tables of Seebeck coefficients and conductivities by 1% or less, with a coefficient's size taken as at least 86 μV/K and at most 500."]}, "run_times": {"this_property": ["r²SCAN single point (18 atoms, 36 k-points): 12 s on 4 vCPUs (AMD EPYC).", "r²SCAN single point (18 atoms, 144 k-points): 18 s on 16 vCPUs (AMD EPYC).", "r²SCAN single point with band energies, 2 runs (18 atoms, 36 k-points): 7 s (bands at 39 k-points) and 9 s (bands at 156 k-points) on 16 vCPUs (AMD EPYC).", "r²SCAN single point with band energies, 2 runs (18 atoms, 36 k-points, bands at 15 k-points): 15 to 19 s each on 4 vCPUs (AMD EPYC).", "r²SCAN+SOC single point with band energies, 2 runs (18 atoms, 36 k-points): 45 s (bands at 74 k-points) and 67 s (bands at 173 k-points) on 16 vCPUs (AMD EPYC).", "r²SCAN+SOC single point with band energies, 3 runs (18 atoms, 36 k-points, bands at 197 k-points): 68 s to 1.7 min each on 16 vCPUs (Intel Xeon), summing to 4.3 min.", "BoltzTraP2, band interpolation and Boltzmann transport, 3 runs (18 atoms, 16 bands): from 26 s (406 irreducible k-points) to 38 s (808 irreducible k-points) on 4 vCPUs (Intel Xeon), summing to 1.7 min.", "BoltzTraP2, band interpolation and search for valleys (18 atoms, 16 bands, 223 irreducible k-points): 2 s on 4 vCPUs (AMD EPYC).", "Together these used 2.0 vCPU-hours."]}}